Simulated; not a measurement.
{"formula": "CaMg(CO3)2", "space_group": "R-3", "property": "the elastic constants, and the bulk, shear and Young's moduli", "method": {"name": "small strains, starting from the crystal as relaxed in BEEF-vdW", "program": "VASP 6.6.1", "run_in": "BEEF-vdW", "as_run": ["VASP strained the relaxed crystal, in BEEF-vdW."], "by_quantity": ["bulk modulus: BEEF-vdW, Hill's mean"], "in_general": "The cell is strained slightly along each independent direction, its atoms are relaxed, and the elastic constants are read from the stresses, in the ground state's own method and magnetic order. The moduli are Hill's means for a dense polycrystal at 0 K. They say how a perfect crystal gives at first, and nothing of when it yields or breaks. Our DFT code, VASP or ABINIT gives the forces and stresses, and our own scripts fit the constants to them. Outside our DFT code they also relax the atoms, and they correct VASP's stress for its cutoff."}, "notes": ["VASP strained the relaxed crystal, in BEEF-vdW."], "values": {"bulk_modulus_in_GPa": 84, "shear_modulus_in_GPa": 44, "Young's_modulus_in_GPa": 113}, "structure": {"cell": {"a": 4.871, "c": 16.342}, "sites": [["Ca", "3a", 0, 0, 0], ["Mg", "3b", 0, 0, 0.5], ["C", "6c", 0, 0, 0.2429], ["O", "18f", 0.033, 0.2806, 0.244]], "relaxed_in": "BEEF-vdW", "starting_structure": "a measured one from the Crystallography Open Database"}, "notes_on_the_results": {"notes": ["Elastic constants in GPa (atoms relaxed under strains of about 1%, x along a and y in the plane of a and b): C₁₁ = 186, C₁₂ = 59.2, C₁₃ = 48.7, C₃₃ = 105, C₄₄ = 36.7, C₁₄ = 15.7, C₁₅ = −10.2.", "A polycrystal, by Hill's mean: bulk modulus 84.2 GPa, shear modulus 44.2 GPa, Young's modulus 113 GPa, Poisson's ratio 0.28."]}, "run_times": {"this_calculation": ["The learned potential PET-OMat, finite-difference Hessian to precondition DFT's relaxation, 4 runs (10 atoms): 9 s each on 4 vCPUs (Intel Xeon), summing to 36 s.", "VASP, BEEF-vdW relaxation in a fixed cell for the elastic constants, 4 runs (10 atoms, 196 k-points, 3 steps): 4.1 to 6.1 min each on 16 vCPUs, summing to 21 min.", "Together these used 5.5 vCPU-hours."]}}